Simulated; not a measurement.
{"formula": "CsRbGd2Te4", "space_group": "P-6m2", "property": "magnetic ground state among collinear orders", "method": {"name": "r²SCAN+rVV10", "program": "dft", "known_error": "On compounds whose moments are Gd's in our tests, it told rightly whether a magnet has a net moment or is an antiferromagnet in 74 of 88, and gave a net moment to 14 of the 68 antiferromagnets. Its competing phases and elements may have used any of our builds. Put on one zero, their energies agreed within 0.13 meV per atom in nine of ten, but about one magnetic run in fifty ended in another state."}, "notes": ["The moments are spins alone, and a site's is that within a sphere whose radius is about 0.4 of its atom's shortest bond.", "The values with spin–orbit coupling rest on a further run, with no atom moved and the spins started along c. All the others leave it out.", "The gap in r²SCAN+rVV10 is typically 20 to 30% too narrow, by our tests.", "With spin–orbit coupling a gap in r²SCAN+rVV10 is usually too narrow, so it needn't be nearer the real one than the gap without.", "The nearest spins form triangles, whose three spins can't all be opposed. So a non-collinear order, which this search leaves out, may be lower."], "caution": "Some of these results are doubtful; see the notes after them.", "structure": {"cell": {"a": 4.526, "c": 17.317}, "sites": [["Cs", "1a", 0, 0, 0], ["Rb", "1d", "1/3", "2/3", 0.5], ["Gd", "2i", "2/3", "1/3", 0.256], ["Te", "2g", 0, 0, 0.355], ["Te", "2h", "1/3", "2/3", 0.157]], "relaxed_in": "r²SCAN+rVV10", "starting_structure": "a calculated one from the Open Quantum Materials Database"}, "values": {"magnetic_order": "antiferromagnetic", "kind_of_order_is_decided_in_this_method": true, "net_moment_μB_per_formula_unit": 0.0, "site_moments_μB": {"Gd": [7.03, -7.03]}, "with_spin_orbit": {"sizes_of_spin_moments_μB": {"Gd": 7.0}}, "without_it_on_the_same_k_points": {"sizes_of_spin_moments_μB": {"Gd": 7.03}}, "list_of_orders": [{"order": "the ground state's order (spins opposed in 2/3 of the Gd–Gd pairs at 4.53 Å, all at 8.44 Å and all at 8.86 Å)", "energy_meV_per_magnetic_atom": -1.4}, {"order": "spins opposed in 2/3 of the Gd–Gd pairs at 4.53 Å, none at 8.44 Å and all at 8.86 Å", "energy_meV_per_magnetic_atom": -1.4}, {"order": "spins opposed in 2/3 of the Gd–Gd pairs at 4.53 Å, all at 8.44 Å and none at 8.86 Å", "energy_meV_per_magnetic_atom": -1.4}, {"order": "spins opposed in 2/3 of the Gd–Gd pairs at 4.53 Å, none at 8.44 Å and none at 8.86 Å", "energy_meV_per_magnetic_atom": -1.4}, {"order": "parallel spins", "energy_meV_per_magnetic_atom": 0}]}, "ground_state": {"method": "r²SCAN+rVV10", "program": "dft", "energy_above_hull_meV_per_atom": 1}, "notes_on_the_results": {"notes": ["By their coarse meshes of k-points, the list's energies can be several meV off.", "Spins are opposed in 2/3 of the Gd–Gd pairs at 4.53 Å. The spins form alternating (102) layers, 3.6 Å apart.", "This is the lowest state found from eight collinear starts. The list's distances and energies, per Gd, are from rougher runs with fewer k-points, on the structure relaxed from parallel spins. With the two compared states relaxed and with the full k-points, this state lies 1.2 meV per Gd below parallel spins. The list leaves out further states, from −0.1 up."]}}